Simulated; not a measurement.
{"property": "capture of carriers at a defect's level", "host": "β-Ga₂O₃", "formula": "Ga2O3", "space_group": "C2/m", "defect": "C on a site of O next to N on a site of O", "symbol": "C_O–N_O", "level": "(+3/+2)", "lies_on": "site 1 of O's 3 kinds (3 Ga at a mean 1.91 Å in the crystal) and site 1 of O's 3 kinds (3 Ga at a mean 1.91 Å in the crystal)", "method": "Every value is calculated by DFT, and not measured, in our plane-wave PAW DFT code. Each is under its method's name: the screened hybrid HSE06; DD-r²SCAN, which is r²SCAN with a share of 1/ε∞ = 0.265 of unscreened exact exchange; the middle-range hybrid HISS; or plain r²SCAN, whose gap is too narrow. The cell has 170 sites, on r²SCAN's lattice, with one mean-value k-point and smooth cutoffs centred on 510 eV (HSE06 and HISS) and 540 eV (DD-r²SCAN and r²SCAN). Each charge's start came from a search of many sites, shapes and spins in r²SCAN and HSE06, on an earlier build. HSE06 relaxed those starts. To find two states that a downhill path joins, one charge's structure is then given the other charge and relaxed. Each method relaxed both states at those spins, and followed each along the line through the minima, with closed shells kept unpolarised. Lower electronic states were searched for at both minima's structures, and not at the other points. The points take a looser SCF tolerance than the default, which moved a test's energy by under 0.2 meV. Where the carrier leaves its orbital on the defect, the difference of the two curves is extended as a straight line. Levels have Kumagai and Oba's correction (Phys. Rev. B 89, 195205), and count from that method's own band edges. The ions beyond the cell are added, as a second vibration that a point charge displaces, to the relaxation energies, Huang–Rhys factors, light, barriers and cross-sections. Cross-sections follow Alkauskas, Yan and Van de Walle (Phys. Rev. B 90, 075202), on each method's anharmonic curves. All take HSE06's electron–phonon coupling with the bands within 26 meV of the edge, uncorrected for the cell's charge, and a point charge's Sommerfeld factor at HSE06's harmonic mean mass. That analysis is by our own code. There is no spin–orbit coupling, dispersion term, vibrational entropy or narrowing of the gap by vibrations.", "lab_check": {"result": "This kind missed most of the marks that were set before it was compared with measurements. Only its levels passed. The figures are HSE06's, mostly for Si, Ge and GaN, and no gate oxide or silicon nitride was checked.", "levels": "Passed in HSE06 and DD-r²SCAN, and missed in the other two. 55 of 57 were found, and missed by 0.13 eV on average (10% of the gap), and by up to 0.67. DD-r²SCAN's missed by 0.13, HISS's by 0.18 and r²SCAN's by 0.28. Differences within a host missed by 0.14 eV, which is 90% of their mean size, though those over 0.2 eV had the right sign in 93% of pairs. The only three in oxides (Ga₂O₃ and ZnO) were all about 0.4 eV too shallow (34 to 71% of their depth). HSE06's gaps of GaN and AlN are 8% too narrow, and the other hybrids' 5 to 16% too wide. Oxides' gaps may be further off.", "relaxation_energies": "Missed. 20 were too large by 0.17 eV on average (53% of the measured mean), as an offset and not a factor, and the other hybrids' were larger still. In GaN about 0.07 eV of that comes from how the measured ones are defined. Changes within a host were good to 28%, and those over 0.1 eV had the right sign in 96% of pairs. Ten phonon energies were 37% too low, largely as they leave out the ions beyond the cell.", "light": "Missed. All 16 energies were too low, by 0.45 eV on average (17%; DD-r²SCAN's missed by 12% and HISS's by 11%) and by up to 1.3 in ZnO, though changes over 0.2 eV within a host all had the right sign. Ten widths in GaN were within 11% on average, but their order was unreliable.", "cross_sections": "Missed badly. 30 of 44 got a value. The 16 that release under three times their relaxation energy were off by a median factor of 10, and by up to 10⁵. The other 14 were off by a median factor of about 6,000, and by up to 10¹⁰ or more, nearly all too low, as were all 7 at attractive centres.", "barriers": "Missed. The cross-sections' own had a value for only 11, which missed by 0.02 eV on average, or as much as their size. Of the 16 classical barriers on the curves, 8 were under 0.1 eV, and the rest were 0.12 to 2.3 eV. So a high barrier or a small cross-section here doesn't show that the real capture is slow."}, "known_error": "A random sample, of 69 levels of 25 defects, was repeated in HSE06 in a cell about twice as large, at one k-point. In gaps over 2 eV the levels moved by 0.3% of the gap on average, the relaxation energies by 1.5% of their mean and the barriers by 5% of theirs. In narrower gaps those were 1.3%, 7% and 27%, the last mostly in a few cases. Cross-sections typically moved under twofold, but at worst by over 10⁵ (in Ge). By the later, fuller set of those repeats, about one in nine distances between the minima, and one in seven Huang–Rhys factors, moved by 10% or more. Searching 26 crossings in all coordinates changed their barriers by about 20% of their mean, and lowered 5 by over 0.1 eV. In a small cell, VASP's HSE06 repeated 172 sums of the two relaxation energies to 0.3% of their mean in the wider gaps, and to 0.5% in the narrower. In one more it ended in another electronic state, and was 55% higher. A barrier that rests on an extended curve is rough. Searching 61 defects again, with three times the random moves, found a lower state at 7 of their 183 stable charges (4%).", "definitions": "Q is the mass-weighted distance along the straight line from the higher charge's minimum (x = 0) to the lower's (x = 1). A charge's relaxation energy is its energy at the other's structure above its own minimum. Its phonon energy is from the cell's curvature along Q about that minimum, and its Huang–Rhys factor counts the phonons in its relaxation. A barrier on the curves is the least classical energy at which the two states meet, with the carrier at its band's edge. Tunnelling or a crossing off the line can make a real activation energy far lower, and a repulsive centre's field adds to it. Marcus's is (released − λ)²/4λ, for the mean relaxation energy λ, where the two are within twofold. A capture is inverted if it releases more than the final charge's relaxation energy. Light's energies are vertical ones, between the level and that band's edge. They're given where they lie in the gap and both charges keep the carrier on the defect, and don't show that it glows. A width is at half height, for a Gaussian. It takes one vibration along the line for all those in the cell, and so is narrower than they would give wherever soft and stiff ones both take part. A cross-section is for direct capture by many phonons alone, into one final structure, and is the coefficient over √(3kT/m), with the density-of-states mass. It leaves out capture through excited or hydrogen-like states, other vibrations, Auger capture and light, so a real one can be far larger. The carrier is taken to be in its band, though many oxides trap holes by themselves. A host's atom between the sites, with an empty site beside it, has sometimes just swung aside by about 1 Å, with its bonds whole. A small v is a vacancy.", "notes_with_values_in_HSE06_unless_they_name_another_method": ["In this host HSE06 traps a hole with no defect, about 0.24 eV from its band's edge. So a defect binds one only by as much as its level is deeper than that.", "Some of these results are doubtful; see the notes after them."], "band_gap_eV": {"HSE06": 4.21, "DD-r²SCAN": 5.54, "HISS": 5.39, "r²SCAN": 3.02}, "level_above_valence_band_eV": {"HSE06": 2.32, "DD-r²SCAN": 3.05, "HISS": 3.04, "r²SCAN": 1.39}, "distance_between_the_minima_u½Å": {"HSE06": 3.96, "DD-r²SCAN": 3.94, "HISS": 4.02, "r²SCAN": 3.89}, "longest_move_of_an_atom_Å": {"HSE06": 0.4, "DD-r²SCAN": 0.39, "HISS": 0.38, "r²SCAN": 0.39}, "part_of_each_relaxation_energy_from_ions_beyond_the_cell_eV": 0.3, "states": [{"charge": 3, "net_spin_μB": 0, "structure_in_HSE06": "One C lies between the sites, with 1 N at 1.16 Å, 1 Ga at 2.10 Å and 2 O at 2.51 to 2.67 Å. One N lies 0.69 Å from a 3-fold site of O, with 1 C at 1.16 Å and 2 Ga at 2.03 to 2.52 Å. A 3-fold site of O is empty, 1.43 Å from the C and 2.46 Å from the N. Those two atoms are 1.16 Å apart.", "relaxation_energy_eV": {"HSE06": 1.55, "DD-r²SCAN": 1.65, "HISS": 1.73, "r²SCAN": 1.36}, "phonon_energy_meV": {"HSE06": 25, "DD-r²SCAN": 26, "HISS": 26, "r²SCAN": 24}, "Huang_Rhys_factor": {"HSE06": 53.0, "DD-r²SCAN": 56.0, "HISS": 58.0, "r²SCAN": 48.0}}, {"charge": 2, "net_spin_μB": 1, "structure_in_HSE06": "One C lies between the sites, with 1 N at 1.23 Å, 2 Ga at 2.04 to 2.31 Å and 1 O at 2.63 Å. One N lies 0.88 Å from a 3-fold site of O, with 1 C at 1.23 Å and 2 Ga at 1.97 to 2.23 Å. A 3-fold site of O is empty, 1.09 Å from the C and 2.25 Å from the N. Those two atoms are 1.23 Å apart.", "relaxation_is_a_rough_one_from_an_extended_curve_in": "r²SCAN", "relaxation_energy_eV": {"HSE06": 1.62, "DD-r²SCAN": 1.72, "HISS": 1.79, "r²SCAN": 1.56}, "phonon_energy_meV": {"HSE06": 34, "DD-r²SCAN": 35, "HISS": 35, "r²SCAN": 33}, "Huang_Rhys_factor": {"HSE06": 42.0, "DD-r²SCAN": 45.0, "HISS": 46.0, "r²SCAN": 42.0}}], "electron_capture": {"reaction": "C_O–N_O(+3) + e⁻ → C_O–N_O(+2)", "centre": "attractive", "energy_released_eV": {"HSE06": 1.89, "DD-r²SCAN": 2.49, "HISS": 2.35, "r²SCAN": 1.63}, "barrier_rests_on_an_extended_curve_in": "HSE06, DD-r²SCAN, HISS and r²SCAN", "barrier_on_the_curves_eV": {"HSE06": 0.02, "HISS": 0.07, "r²SCAN": 0.0}, "Marcus's_barrier_eV": {"HSE06": 0.01, "DD-r²SCAN": 0.1, "HISS": 0.05, "r²SCAN": 0.01}, "emitted_light_eV": {"HSE06": 0.27, "DD-r²SCAN": 0.77, "HISS": 0.56}, "its_width_at_0_K_eV": {"DD-r²SCAN": 0.5}, "absorbed_light_that_frees_the_carrier_eV": {"HSE06": 3.43, "DD-r²SCAN": 4.14, "HISS": 4.07, "r²SCAN": 2.99}, "doubts_on_the_cross_section": "A value over 1.6e-13 cm² passes what s-wave scattering allows at 300 K, so it only shows that the capture is very fast.", "direct_multiphonon_cross_section_at_300_K_cm²": {"HSE06": 6.2e-13, "DD-r²SCAN": 2.6e-14, "HISS": 1.5e-13, "r²SCAN": 8.6e-13}, "its_range_among_the_hybrids_in_decades": 1.4, "in_HSE06": {"coupling_eV_per_u½Å": 0.049, "coupling_taken_at": "C_O–N_O(+2)", "Sommerfeld_factor_at_300_K": 23.0, "coefficient_at_300_K_cm³_per_s": 1.4e-05, "cross_section_cm²": {"150 K": 1.1e-12, "450 K": 4.4e-13}, "its_activation_energy_near_300_K_eV": -0.02}}, "hole_capture": {"reaction": "C_O–N_O(+2) + h⁺ → C_O–N_O(+3)", "centre": "repulsive", "energy_released_eV": {"HSE06": 2.32, "DD-r²SCAN": 3.05, "HISS": 3.04, "r²SCAN": 1.39}, "barrier_on_the_curves_eV": {"r²SCAN": 0.0}, "Marcus's_barrier_eV": {"HSE06": 0.09, "DD-r²SCAN": 0.28, "HISS": 0.23, "r²SCAN": 0.0}, "emitted_light_eV": {"HSE06": 0.77, "DD-r²SCAN": 1.4, "HISS": 1.32}, "its_width_at_0_K_eV": {"HSE06": 0.54, "DD-r²SCAN": 0.57, "HISS": 0.58}, "absorbed_light_that_frees_the_carrier_eV": {"HSE06": 3.94, "DD-r²SCAN": 4.77, "HISS": 4.84}, "doubts_on_the_cross_section": "A point charge overstates the repulsion of so heavy or weakly screened a carrier.", "direct_multiphonon_cross_section_at_300_K_cm²": {"HSE06": "under 1e-24", "DD-r²SCAN": "under 1e-24", "HISS": "under 1e-24", "r²SCAN": 2.7e-24}, "in_HSE06": {"coupling_eV_per_u½Å": 0.0038, "coupling_taken_at": "C_O–N_O(+3)", "Sommerfeld_factor_at_300_K": 2.8e-09}}, "agreement_between_methods": {"the_level_lies": {"in the gap's upper half": "HSE06, DD-r²SCAN and HISS", "in the gap's lower half": "r²SCAN"}, "the_lower_barrier_on_the_curves_is": {"the electron's": "HSE06, DD-r²SCAN and HISS", "neither, within 0.05 eV or both too high": "r²SCAN"}, "the_electron's_capture_is": {"inverted": "HSE06, DD-r²SCAN, HISS and r²SCAN"}, "the_hole's_capture_is": {"inverted": "HSE06, DD-r²SCAN, HISS and r²SCAN"}, "range_of_λ_among_the_hybrids_as_percent_of_its_mean": 11}, "atoms_in_HSE06": {"orbital_that_takes_the_carrier": "By Löwdin's projections at x = 0.5 and one k-point, which can make like atoms differ, it has 36% on C1 (mostly p), 18% on N1 (mostly p), 9% on Ga4 (mostly p) and 5% on Ga2 (mostly p), and 1% on the half of the atoms that is furthest from the defect.", "bonds_and_near_distances_that_change_most_Å_from_+3_to_+2": ["Ga4–C1 2.881 → 2.310", "Ga5–N1 2.521 → 2.230", "Ga6–O2 2.294 → 2.206", "Ga4–O3 1.874 → 1.954", "O4–Ga5 1.888 → 1.966", "C1–N1 1.162 → 1.228"], "columns": "atom | place at x = 0, in Å from the defect's middle | move to x = 1, in Å | moments at x = 0 and 1, in μB | Bader charges likewise", "nearest_atoms": ["C1 | -0.01 -0.03 -0.29 | -0.24 0.02 0.32 | 0.00 0.34 | 0.81 0.34", "N1 | 0.99 -0.61 -0.24 | -0.11 0.24 -0.01 | 0.00 0.17 | -1.53 -1.50", "Ga1 | 2.02 -0.89 1.49 | -0.06 0.04 -0.16 | 0.00 0.05 | 1.97 1.94", "Ga2 | -1.52 0.61 -1.61 | 0.03 -0.01 0.13 | 0.00 0.10 | 1.92 1.85", "Ga3 | -1.39 2.33 1.90 | 0.01 -0.02 0.01 | 0.00 0.01 | 2.01 2.01", "Ga4 | -1.45 -1.09 1.97 | 0.12 0.08 -0.16 | 0.00 0.09 | 2.01 1.97", "O1 | -0.05 0.67 -2.71 | -0.04 -0.01 0.02 | 0.00 0.03 | -1.33 -1.34", "Ga5 | 1.89 0.82 -2.12 | -0.12 -0.06 0.16 | 0.00 0.04 | 2.03 2.02", "O2 | 0.49 2.04 2.27 | 0.02 0.06 0.05 | 0.00 0.00 | -1.34 -1.34", "O3 | -1.53 -2.48 3.23 | 0.02 0.05 -0.08 | 0.00 0.00 | -1.34 -1.35", "O4 | 1.97 2.22 -3.38 | -0.02 -0.04 0.07 | 0.00 0.00 | -1.34 -1.35", "Ga6 | 0.41 3.73 3.83 | 0.01 -0.02 -0.01 | 0.00 0.00 | 2.05 2.05"]}, "curves_in_HSE06": {"columns": "x | Q in u½Å | the cell's energy in eV above its own minimum, of C_O–N_O(+3) | of C_O–N_O(+2). Brackets mark a point that the curve leaves out, as one charge's electrons are changing their state there or before it, and a dash one that wasn't obtained.", "points": ["-1.27 | -5.04 | 2.613 | –", "-0.98 | -3.86 | 1.429 | –", "-0.68 | -2.68 | 0.636 | –", "-0.35 | -1.38 | 0.153 | (1.771)", "0.00 | 0.00 | 0.000 | 1.319", "0.25 | 0.99 | 0.072 | 0.875", "0.50 | 1.98 | 0.292 | 0.443", "0.75 | 2.97 | 0.675 | 0.124", "1.00 | 3.96 | 1.251 | 0.000", "1.27 | 5.04 | 2.138 | 0.179", "1.49 | 5.90 | 3.072 | 0.626", "1.72 | 6.79 | 4.274 | 1.430", "1.93 | 7.66 | (5.739) | 2.640"]}, "host_crystal": {"primitive_cell_Å": ["0.0000 3.0398 0.0000", "-1.3888 0.0000 5.6410", "6.1283 -1.5199 0.0022"], "supercell_matrix": [[-2, -2, -1], [-4, 1, 0], [1, -1, -2]], "nearest_image_Å": 12.6, "means_over_directions_in_r²SCAN": {"optical_permittivity": 3.78, "static_permittivity": 11.0, "mean_longitudinal_optical_phonon_meV": 80}, "masses_of_one_band_and_valley_in_HSE06": {"electron": {"density_of_states": 0.27, "harmonic_mean": 0.27}, "hole": {"density_of_states": 3.7, "harmonic_mean": 3.6}}}, "notes_on_the_results": {"notes_with_values_in_HSE06_unless_they_name_another_method": ["This C_O–N_O(+3) lies 0.11 eV above the lowest that was found at that charge, and so is metastable. The level between the two charges' lowest states is at 2.43 eV from the valence band's edge.", "In C_O–N_O(+3), C has left its site.", "In C_O–N_O(+2), C has left its site."]}, "run_times": ["HSE06 relaxation and search for lower electronic states in our DFT code, 4 runs (170 atoms): 24 to 32 s each on one H100.", "HSE06 in our DFT code: both charges' relaxations, the points of both curves, and the searches for lower electronic states (170 atoms): 179 s on one H100.", "HSE06 relaxation of the perfect supercell, and band edges in the primitive cell, in our DFT code (170 atoms): 19 s on one H200.", "HSE06 electron–phonon couplings with the band edges in our DFT code (170 atoms): 156 s on one H100.", "DD-r²SCAN in our DFT code: both charges' relaxations, the points of both curves, and the searches for lower electronic states (170 atoms): 229 s on one H100.", "DD-r²SCAN relaxation of the perfect supercell, and band edges in the primitive cell, in our DFT code (170 atoms): 17 s on one H200.", "HISS in our DFT code: both charges' relaxations, the points of both curves, and the searches for lower electronic states (170 atoms): 251 s on one H100.", "HISS relaxation of the perfect supercell, and band edges in the primitive cell, in our DFT code (170 atoms): 51 s on one H200.", "r²SCAN in our DFT code: both charges' relaxations, the points of both curves, and the searches for lower electronic states (170 atoms): 1,105 s on 32 vCPUs (AMD EPYC 9755).", "r²SCAN relaxation of the perfect supercell, and band edges in the primitive cell, in our DFT code (170 atoms): 20 s on 32 vCPUs (AMD EPYC)."]}